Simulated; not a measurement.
{"formula": "C40H28MnN2O6", "space_group": "P-1", "property": "electric field gradients and quadrupole couplings", "method": {"name": "r²SCAN+rVV10", "program": "dft", "known_error": "In our tests on 74 crystals, none a known magnet or with a U, 83 quadrupole couplings lay typically 10% from the measured ones, but small ones can be far off, and in four salts with nearly degenerate d orbitals Fe's Mössbauer splittings were mostly 1.6 to 3 times too large."}, "notes": ["The gradients are for atoms at rest. Vzz is the tensor's principal value of largest size. A coupling is the size of eQVzz/h, for the isotope's tabulated quadrupole moment Q (Stone, IAEA, INDC(NDS)-0833, 2021). A site's number counts its element's sites in the structure's order.", "The gradients are those of the magnetic state, whose order, uneven filling of the orbitals or slight distortion can give a site a gradient or an asymmetry that the structure's symmetry forbids. Where it makes a site's atoms differ, the largest is given. An NQR line leaves out the hyperfine field of that order, which would split it.", "Our tests had no ²H, and no ¹⁴N in a molecule. Where water or a CH₃, NH₃ or NH₄ group turns, a measured coupling is an average, and can be far smaller.", "The remaining notes are on the crystal's structure and ground state.", "Without a U, the gap in r²SCAN+rVV10 of a compound with moments on an open d shell can be several times too narrow.", "r²SCAN+rVV10 can choose the wrong magnetic order, or give one to a crystal that really has none."], "caution": "Some of these results are doubtful; see the notes after them.", "values": {"sites": {"N": {"Vzz_1e21_V_per_m2": -8.11, "asymmetry": 0.26, "isotope": "14N", "quadrupole_coupling_size_MHz": 4.01, "highest_NQR_line_MHz": 3.27}, "H1": {"Vzz_1e21_V_per_m2": 2.84, "asymmetry": 0.04, "isotope": "2H", "quadrupole_coupling_size_MHz": 0.196, "highest_NQR_line_MHz": 0.149}, "H2": {"Vzz_1e21_V_per_m2": 2.9, "asymmetry": 0.07, "isotope": "2H", "quadrupole_coupling_size_MHz": 0.201, "highest_NQR_line_MHz": 0.154}, "H3": {"Vzz_1e21_V_per_m2": 2.9, "asymmetry": 0.06, "isotope": "2H", "quadrupole_coupling_size_MHz": 0.2, "highest_NQR_line_MHz": 0.153}, "H4": {"Vzz_1e21_V_per_m2": 2.84, "asymmetry": 0.06, "isotope": "2H", "quadrupole_coupling_size_MHz": 0.196, "highest_NQR_line_MHz": 0.15}, "H5": {"Vzz_1e21_V_per_m2": 2.93, "asymmetry": 0.06, "isotope": "2H", "quadrupole_coupling_size_MHz": 0.203, "highest_NQR_line_MHz": 0.155}, "H6": {"Vzz_1e21_V_per_m2": 2.8, "asymmetry": 0.08, "isotope": "2H", "quadrupole_coupling_size_MHz": 0.193, "highest_NQR_line_MHz": 0.149}, "H7": {"Vzz_1e21_V_per_m2": 2.8, "asymmetry": 0.03, "isotope": "2H", "quadrupole_coupling_size_MHz": 0.193, "highest_NQR_line_MHz": 0.146}, "H8": {"Vzz_1e21_V_per_m2": 2.78, "asymmetry": 0.06, "isotope": "2H", "quadrupole_coupling_size_MHz": 0.192, "highest_NQR_line_MHz": 0.147}, "H9": {"Vzz_1e21_V_per_m2": 2.88, "asymmetry": 0.05, "isotope": "2H", "quadrupole_coupling_size_MHz": 0.199, "highest_NQR_line_MHz": 0.152}, "H10": {"Vzz_1e21_V_per_m2": 2.9, "asymmetry": 0.07, "isotope": "2H", "quadrupole_coupling_size_MHz": 0.2, "highest_NQR_line_MHz": 0.154}, "H11": {"Vzz_1e21_V_per_m2": 2.84, "asymmetry": 0.06, "isotope": "2H", "quadrupole_coupling_size_MHz": 0.196, "highest_NQR_line_MHz": 0.15}, "H12": {"Vzz_1e21_V_per_m2": 2.91, "asymmetry": 0.06, "isotope": "2H", "quadrupole_coupling_size_MHz": 0.201, "highest_NQR_line_MHz": 0.154}, "H13": {"Vzz_1e21_V_per_m2": 2.9, "asymmetry": 0.05, "isotope": "2H", "quadrupole_coupling_size_MHz": 0.2, "highest_NQR_line_MHz": 0.153}, "H14": {"Vzz_1e21_V_per_m2": 2.91, "asymmetry": 0.07, "isotope": "2H", "quadrupole_coupling_size_MHz": 0.201, "highest_NQR_line_MHz": 0.154}, "Mn": {"Vzz_1e21_V_per_m2": -5.75, "asymmetry": 0.27, "Vzz_axis": "at 31° to its shortest bond (to O)", "isotope": "55Mn", "quadrupole_coupling_size_MHz": 45.9, "highest_NQR_line_MHz": 13.6}, "C1": {"Vzz_1e21_V_per_m2": 3.17, "asymmetry": 0.08}, "C2": {"Vzz_1e21_V_per_m2": 3.15, "asymmetry": 0.28}, "C3": {"Vzz_1e21_V_per_m2": 2.97, "asymmetry": 0.15}, "C4": {"Vzz_1e21_V_per_m2": 2.96, "asymmetry": 0.18}, "C5": {"Vzz_1e21_V_per_m2": 2.35, "asymmetry": 0.59}, "C6": {"Vzz_1e21_V_per_m2": 2.85, "asymmetry": 0.2}, "C7": {"Vzz_1e21_V_per_m2": -1.9, "asymmetry": 0.68}, "C8": {"Vzz_1e21_V_per_m2": 3.16, "asymmetry": 0.94}, "C9": {"Vzz_1e21_V_per_m2": 3.59, "asymmetry": 0.62}, "C10": {"Vzz_1e21_V_per_m2": 1.85, "asymmetry": 0.21}, "C11": {"Vzz_1e21_V_per_m2": -3.69, "asymmetry": 0.34}, "C12": {"Vzz_1e21_V_per_m2": 3.16, "asymmetry": 0.72}, "C13": {"Vzz_1e21_V_per_m2": 3.05, "asymmetry": 0.25}, "C14": {"Vzz_1e21_V_per_m2": 3.03, "asymmetry": 0.71}, "C15": {"Vzz_1e21_V_per_m2": 2.17, "asymmetry": 0.39}, "C16": {"Vzz_1e21_V_per_m2": 4.09, "asymmetry": 0.03}, "C17": {"Vzz_1e21_V_per_m2": 2.73, "asymmetry": 0.15}, "C18": {"Vzz_1e21_V_per_m2": 3.07, "asymmetry": 0.12}, "C19": {"Vzz_1e21_V_per_m2": 2.91, "asymmetry": 0.13}, "C20": {"Vzz_1e21_V_per_m2": 3.1, "asymmetry": 0.05}, "O1": {"Vzz_1e21_V_per_m2": 13.7, "asymmetry": 0.64, "isotope": "17O", "quadrupole_coupling_size_MHz": 8.46, "highest_NQR_line_MHz": 2.38}, "O2": {"Vzz_1e21_V_per_m2": -13.2, "asymmetry": 0.51, "isotope": "17O", "quadrupole_coupling_size_MHz": 8.18, "highest_NQR_line_MHz": 2.35}, "O3": {"Vzz_1e21_V_per_m2": 15.8, "asymmetry": 0.15, "isotope": "17O", "quadrupole_coupling_size_MHz": 9.75, "highest_NQR_line_MHz": 2.91}}}, "structure": {"cell": {"a": 8.169, "b": 9.86, "c": 10.712, "alpha": 111.65, "beta": 96.5, "gamma": 107.79}, "sites": [["N", "2i", 0.2554, 0.0672, 0.9263], ["H", "2i", -0.0148, 0.4363, 0.1043], ["H", "2i", 0.0606, 0.1135, 0.7184], ["H", "2i", 0.0807, 0.9235, 0.5168], ["H", "2i", 0.1043, 0.3551, 0.9232], ["H", "2i", 0.1765, 0.7215, 0.5438], ["H", "2i", 0.2103, 0.8371, 0.799], ["H", "2i", 0.2626, 0.8295, 0.1151], ["H", "2i", 0.3249, 0.301, 0.0536], ["H", "2i", 0.3448, 0.0547, 0.4096], ["H", "2i", 0.4063, 0.5924, 0.7291], ["H", "2i", 0.3609, 0.6196, 0.9665], ["H", "2i", 0.4623, 0.5633, 0.1831], ["H", "2i", 0.4836, 0.1045, 0.2364], ["H", "2i", 0.492, 0.8301, 0.342], ["Mn", "1a", 0, 0, 0], ["C", "2i", 0.0203, 0.2033, 0.7052], ["C", "2i", 0.0062, 0.5434, 0.1937], ["C", "2i", 0.0454, 0.3401, 0.8206], ["C", "2i", 0.0592, 0.8171, 0.4258], ["C", "2i", 0.0874, 0.5633, 0.3257], ["C", "2i", 0.1136, 0.7032, 0.4414], ["C", "2i", 0.1232, 0.2982, 0.2443], ["C", "2i", 0.1466, 0.4462, 0.3451], ["C", "2i", 0.1916, 0.1981, 0.2877], ["C", "2i", 0.2868, 0.2585, 0.4297], ["C", "2i", 0.3055, 0.4097, 0.5217], ["C", "2i", 0.3084, 0.9565, 0.8463], ["C", "2i", 0.3615, 0.1723, 0.4809], ["C", "2i", 0.3739, 0.2157, 0.9897], ["C", "2i", 0.3955, 0.4752, 0.6613], ["C", "2i", 0.3979, 0.857, 0.1045], ["C", "2i", 0.4504, 0.2361, 0.6186], ["C", "2i", 0.4671, 0.3879, 0.7087], ["C", "2i", 0.4524, 0.7412, 0.0224], ["C", "2i", 0.479, 0.9892, 0.8277], ["O", "2i", 0.0428, 0.2421, 0.1138], ["O", "2i", 0.1668, 0.0618, 0.199], ["O", "2i", 0.2371, 0.498, 0.4795]], "relaxed_in": "r²SCAN+rVV10", "starting_structure": "a measured one from the Crystallography Open Database"}, "ground_state": {"method": "r²SCAN+rVV10", "program": "dft", "energy_above_hull_meV_per_atom": 215, "magnetic_order": "ferromagnetic", "kind_of_order_is_decided_in_this_method": false}, "notes_on_the_results": {"notes": ["Where the asymmetry is near 1, Vzz's sign and axis say little.", "The remaining notes are on the crystal's structure and ground state.", "Its volume ends 7% smaller than in the measured structure from which it began. The calculation leaves out thermal and zero-point expansion.", "The magnetic order is undecided, since the lowest states are too close to rank with confidence. The spins lie 8.2 Å or more apart and hardly couple, so they would be paramagnetic at all but the lowest temperatures."]}, "run_times": {"this_property": ["r²SCAN+rVV10 single point with electric field gradients, with its SCF unconverged (77 atoms, 64 k-points, spin-polarised): 12 min on 16 vCPUs (Intel Xeon).", "r²SCAN+rVV10 single point with electric field gradients (77 atoms, 64 k-points, spin-polarised): 9.4 min on 16 vCPUs (Intel Xeon).", "r²SCAN+rVV10 single point, with its SCF unconverged (77 atoms, 64 k-points, spin-polarised): 24 min on 16 vCPUs (Intel Xeon).", "r²SCAN+rVV10 single point (77 atoms, 64 k-points, spin-polarised): 18 min on 32 vCPUs (Intel Xeon).", "Together these used 22 vCPU-hours."]}}